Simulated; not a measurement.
{"formula": "GaVF4", "space_group": "C2/c", "property": "refractive index and optical absorption", "method": {"name": "r²SCAN+U by independent particles, moved to HSE06's gap, without excitons, local fields, phonons or spin–orbit coupling", "program": "dft", "known_error": "We have no test on magnets, and in our tests on 54 other crystals with direct gaps over 1.2 eV, it missed the refractive index measured below the gap by 3% on average."}, "notes": ["In a magnet one shift for all transitions is crude, and those within an ion's own shell, which colour many such crystals, are missing.", "The onsets share the error of HSE06's gap. In our tests on 44 magnetic insulators of 3d metals, HSE06 missed the measured gap, mostly an edge of absorption, by 0.7 eV on average, and was usually too wide.", "The remaining notes are on the crystal's structure and ground state.", "In our tests on five chlorides and bromides, the gap in r²SCAN with a U was up to 1.5 eV too narrow. We have tested no fluoride, whose gap may be several eV too narrow.", "r²SCAN+U can choose the wrong magnetic order, or give one to a crystal that really has none."], "caution": "The crystal's structure or ground state is in some doubt; see the notes after the results.", "values": {"refractive_index_at_long_wavelengths": 1.83, "electronic_permittivity": 3.33, "refractive_index_at_589_nm": 1.94, "refractive_index_at_589_nm_by_polarisation": {"at 41° from c": 1.88, "along b": 1.93, "at 25° from a": 2.0}, "birefringence_at_long_wavelengths": 0.071, "birefringence_at_589_nm": 0.117, "abbe_number": null, "onset_of_direct_absorption_at_1_per_μm_eV": 2.56, "onset_above_band_gap_eV": 0.01, "onset_of_direct_absorption_at_10_per_μm_eV": 2.71, "direct_absorption_at_589_nm_per_μm": 0, "efficiency_of_an_ideal_solar_cell_0.5_μm_thick_by_direct_absorption_percent": 11.1}, "structure": {"cell": {"a": 12.701, "b": 4.925, "c": 5.533, "beta": 106.62}, "sites": [["Ga", "4e", 0, 0.2427, 0.25], ["V", "4c", 0.25, 0.25, 0], ["F", "8f", 0.1053, 0.0995, 0.938], ["F", "8f", 0.206, 0.4458, 0.6677]], "relaxed_in": "r²SCAN+U (U = 1 eV on V)", "starting_structure": "a calculated one from the Alexandria database"}, "ground_state": {"method": "r²SCAN+U", "program": "dft", "energy_above_hull_meV_per_atom": 111, "magnetic_order": "ferromagnetic", "kind_of_order_is_decided_in_this_method": false}, "notes_on_the_results": {"notes": ["Every transition is moved up by 0.96 eV, which makes the least direct gap 2.56 eV, as in HSE06. That is also its band gap, to within 0.02 eV.", "The transition across r²SCAN+U's least direct gap, at Γ, is weak: its Kane energy 2|p|²/m is 0.38 eV, as a mean over polarisations. That is summed over the 2 transitions within about 0.03 eV of the lowest. The first transition at that point whose mean Kane energy is 1 eV or more lies 2.19 eV higher.", "The polarisations' onsets lie close together: their spread, from where one reaches 1 per μm to where all do, is 0.06 eV.", "Up to 10 eV, the mean ε₂, smoothed, has peaks of 1.7 at 2.8 eV and 5.3 at 7.8 eV.", "The mean index rises by 0.2685 from 656 to 486 nm, for an Abbe number of 3.5, which doesn't count, since the crystal absorbs at or near those wavelengths.", "Sunlight (AM1.5G) offers 5.6 mA/cm² above the band gap of 2.55 eV, of which a film 500 nm thick on a mirror, with no reflection at its front, absorbs 5.4. With only the radiative loss of a perfect absorber with that gap, a film's efficiency would be 11.1%.", "The remaining notes are on the crystal's structure and ground state.", "The magnetic order is undecided, since the lowest states are too close to rank with confidence.", "The gap depends on the order: in r²SCAN+U and on the same k-points, another state, with opposed spins and no net moment, has a gap that is 0.07 eV wider."]}, "run_times": {"this_property": ["HSE06 single point with band energies (12 atoms, 48 k-points, bands at 5 k-points, spin-polarised): 68 s on 16 vCPUs (AMD EPYC).", "r²SCAN+U single point with independent-particle optics, 2 runs (12 atoms, 240 k-points, spin-polarised): 30 s (1 k-point for the optics, 28 empty bands) and 4.0 min (47 empty bands) on 16 vCPUs (AMD EPYC).", "Together these used 91 vCPU-minutes."]}}